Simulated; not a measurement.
{"formula": "CaGa2P2", "space_group": "P6_3/mmc", "property": "point defect", "of": {"defect": "Ca vacancy"}, "method": {"name": "r²SCAN supercell at one k-point, searched from several starting structures in PBEsol, corrected for its size, and set against HSE06's band edges", "program": "VASP 6.6.1, with our DFT code for the band edges and the permittivity, and pydefect 0.10.1 for the correction", "known_error": "This sort of defect wasn't checked systematically, but donors' levels deeper than 0.1 eV were 0.4 eV from measured ones on average, and anion vacancies' 0.6 eV; formation energies were 0.5 eV off for Schottky and Frenkel pairs, nearly all in halides, and a like calculation of neutral oxygen vacancies was 0.8 eV off."}, "notes": ["Charges from +2 to −2 were calculated, in a supercell of 70 atoms whose images lie 10.2 Å apart. There, at one mean-value k-point, away from Γ, VASP relaxed eleven defect structures with PBEsol, and then, with r²SCAN, the best at each charge that the defect held. A relaxation stops, often at its first step in the second functional, once it is predicted to gain under 4 meV more in the first or 8 meV in the second, and that gain is counted. One that runs out of steps may have up to 50 meV left. The size correction (after Kumagai and Oba) uses a static permittivity of 15.1 to 18.1 by axis.", "Two or more of the vacancy's holes can bond the anions around it in many ways, and the search began from few of those. In our tests on cations' vacancies a wider one lowered some states by over 1 eV, and changed the stable charges of 25 of 38, mostly by adding a positive one low in the gap. So at the charges that hold that many holes the energy may be too high, and a stable charge or a level may be missing or wrong. Whether a charge more positive than −1 is stable isn't known, since that turns on an energy that this method can't give."], "caution": "Some of these results are doubtful; see the notes after them.", "values": {"host_band_gap_eV": 0.76, "stable_charges": [-1, -2], "further_charges_may_be_stable": true, "transition_levels": [{"charges": "-1/-2", "above_valence_band_eV": null, "below_conduction_band_eV": null}], "formation_energy_with_fermi_level_at_valence_band_top_eV": {"-1": null, "-2": 0.72}, "formation_energy_with_fermi_level_in_mid_gap_eV": -0.04, "growth_for_these_energies": {"favours_the_defect": "most", "chemical_potentials_from_elements_at_0_K_eV": {"Ca": -1.97}, "in_equilibrium_with": ["solid GaP from the Materials Project"]}, "opposite_growth": {"chemical_potentials_from_elements_at_0_K_eV": {"Ca": -1.66}, "in_equilibrium_with": ["solid CaGa₄ from the Materials Project", "solid Ca₃GaP₃ (structure by analogy)"], "adds_to_formation_energy_eV": 0.31}}, "structure": {"cell": {"a": 3.84, "c": 16.398}, "sites": [["Ca", "2a", 0, 0, 0], ["Ga", "4f", "1/3", "2/3", 0.1754], ["P", "4f", "1/3", "2/3", 0.6155]], "relaxed_in": "r²SCAN", "starting_structure": "a calculated one from the Materials Project"}, "ground_state": {"method": "r²SCAN", "program": "our DFT code", "energy_above_hull_meV_per_atom": 0, "magnetic_order": "none"}, "notes_on_the_results": {"notes": ["Aligned by the mean electrostatic potential, HSE06's valence-band top lies 0.16 eV below r²SCAN's, and its conduction-band bottom 0.15 eV above r²SCAN's, whose gap is 0.45 eV with the supercell's settings. Unless it is said below, a deep level stays put while those edges move, so its depth changes by that edge's shift.", "The level (−1/−2) isn't settled: at a charge of −1, its hole might trap itself in so polar a crystal, and no distortion that would trap it was calculated. It isn't known whether the defect can turn positive.", "At a charge of −2, its 6 nearest P (at first 2.92 Å away) move by under 0.05 Å on average.", "These further numbers aren't settled. With a calculated band mass of 0.2 free-electron masses, a hydrogen-like model would bind the hole at a charge of −1 by roughly 0.041 eV.", "These numbers aren't settled, and are only for information. With the Fermi level at the valence-band top, the formation energy came out at 0.67 eV or less at a charge of 0 and 0.68 eV or less at −1. A bound isn't a run's energy, but that of the next charge with a weakly bound carrier added.", "With the Fermi level less than 0.40 eV below the conduction-band bottom its energy is below zero, so it would form until it had pushed the Fermi level back.", "The remaining notes are on the crystal's structure and ground state.", "In r²SCAN, a gap as narrow as this crystal's is often half the real one, or less."]}, "run_times": {"this_property": ["Our DFT code, r²SCAN single point (10 atoms, 72 k-points): 7 s on 4 vCPUs (Intel Xeon Platinum 8488C).", "Our DFT code, HSE06 single point with band energies (10 atoms, 98 k-points, bands at 1 k-point): 38 s on 16 vCPUs (Intel Xeon).", "Our DFT code, r²SCAN single point with band energies (10 atoms, 128 k-points, bands at 4 k-points): 11 s on 4 vCPUs (Intel Xeon Platinum 8259CL).", "Our DFT code, r²SCAN DFPT Γ-point phonons, permittivity and Born charges with their ground state (10 atoms, 128 k-points, 784-point k-mesh for the density and further k-points of its own for the field's response): 45 s on 16 vCPUs (AMD EPYC).", "pydefect, finite-size charge corrections, 9 runs: 2 to 4 s each on 4 vCPUs, summing to 23 s.", "Its runs, timed or not, include those on the perfect crystal, and any on an element, but not those behind its hull of competing phases."]}}